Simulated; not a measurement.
{"formula": "CoNiCuAl", "space_group": "F-43m", "property": "magnetic ground state among collinear orders", "method": {"name": "r²SCAN", "program": "dft", "known_error": "On metals of V to Ni other than oxides and halides in our tests, it told rightly whether a magnet has a net moment or is an antiferromagnet in 82 of 96, made strong magnets' net moments 14% too large on average, and gave moments to 13 of 22 that have no magnetic order. Its competing phases and elements may have used any of our builds. Put on one zero, their energies agreed within 0.13 meV per atom in nine of ten, but about one magnetic run in fifty ended in another state."}, "notes": ["The moments are spins alone, and a site's is that within a sphere whose radius is about 0.4 of its atom's shortest bond.", "r²SCAN puts the magnetic metals Cr, Fe and Co too low in energy beside many of their compounds, so one that has been made can seem unstable, most of all where that element is among its competing phases.", "Plain r²SCAN's moments in the antiferromagnetic metals that we tested were about right where the measured ones are large, but 1 to 2 μB too high where those are about 2 μB or less. Plain r²SCAN also gives moments, small or large, to many metals that have no magnetic order."], "caution": "Some of these results are doubtful; see the notes after them.", "values": {"magnetic_order": "antiferromagnetic", "kind_of_order_is_decided_in_this_method": true, "net_moment_μB_per_formula_unit": 0.0, "site_moments_μB": {"Co": [1.42, -1.42], "Ni": [0.05, -0.05]}, "list_of_orders": [{"order": "the ground state's order (spins opposed in half of the Co–Co pairs at 4.02 Å and all at 5.68 Å)", "energy_meV_per_magnetic_atom": -65}, {"order": "spins opposed in 2/3 of the Co–Co pairs at 4.02 Å and 1/3 at 5.68 Å", "energy_meV_per_magnetic_atom": -38}, {"order": "spins opposed in 2/3 of the Co–Co pairs at 4.02 Å and none at 5.68 Å", "energy_meV_per_magnetic_atom": -26}, {"order": "parallel spins", "energy_meV_per_magnetic_atom": 0}]}, "structure": {"cell": {"a": 5.683}, "sites": [["Co", "4a", 0, 0, 0], ["Ni", "4b", 0.5, 0.5, 0.5], ["Cu", "4c", 0.25, 0.25, 0.25], ["Al", "4d", 0.75, 0.75, 0.75]], "relaxed_in": "r²SCAN", "starting_structure": "a calculated one from the Alexandria database"}, "ground_state": {"method": "r²SCAN", "program": "dft", "energy_above_hull_meV_per_atom": 108}, "notes_on_the_results": {"notes": ["By their coarse meshes of k-points, the list's energies can be several meV off.", "Spins are opposed in half of the Co–Co pairs at 4.02 Å and in all at 5.68 Å. The spins form alternating (111) layers, 3.3 Å apart.", "This is the lowest state found from five collinear starts. The list's distances and energies, per Co, are from rougher runs with fewer k-points, on the structure relaxed from parallel spins. With the full k-points, and relaxed only where that promised a gain, this state lies 63 meV per Co below parallel spins. Relaxing this order promised next to no gain, so its structure is the one to which the parallel start relaxed. The list leaves out the state without moments, which lies at +117."]}}